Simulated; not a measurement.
{"formula": "FeRh7", "space_group": "Fm-3m", "property": "plasma frequency and Fermi velocity", "method": {"name": "r²SCAN", "program": "The DFT code and BoltzTraP2 26.3.1", "known_error": "In our tests on 28 metals, its plasma frequencies missed the measured ones by 13% in the median and were mostly too high, most of all in the magnets Fe and FeSn, at 1.7 and 2.6 times the measured."}, "notes": ["BoltzTraP2 interpolated the bands from 11034 irreducible k-points. The sums over the Fermi surface are at 300 K, without spin–orbit coupling, averaged over magnetic domains. The plasma frequency is Drude's, unscreened. All electrons are taken to have one mean free path λ, which isn't calculated. Correlations that make electrons heavier are left out.", "These are the figures of the magnetic order that is given, and can change much with that order.", "The remaining notes are on the crystal's structure and ground state.", "r²SCAN can give a metal moments that are too large, or that the real one lacks, and can choose the wrong order."], "values": {"plasma_frequency_eV": 6.25, "rms_fermi_velocity_1e5_m_per_s": 4.5, "resistivity_times_mean_free_path_1e-16_ohm_m2": 6.19}, "structure": {"cell": {"a": 7.579}, "sites": [["Fe", "4a", 0, 0, 0], ["Rh", "4b", 0.5, 0.5, 0.5], ["Rh", "24d", 0, 0.25, 0.25]], "relaxed_in": "r²SCAN", "starting_structure": "a calculated one from the Alexandria database"}, "ground_state": {"method": "r²SCAN", "program": "dft", "energy_above_hull_meV_per_atom": 0, "magnetic_order": "antiferromagnetic"}, "notes_on_the_results": {"notes": ["On their own k-mesh, these sums have 1.01 states per eV and atom at the Fermi level."]}, "run_times": {"this_property": ["r²SCAN single point with band energies, 71 runs (16 atoms, 392 k-points, spin-polarised): from 23 s (bands at 48 k-points) to 72 s (bands at 312 k-points) on 16 vCPUs (AMD EPYC), summing to 60 min.", "BoltzTraP2, band interpolation and Boltzmann transport, 5 runs (16 atoms, 38 bands): from 9 s (48 irreducible k-points) to 45 s (1,521 irreducible k-points) on 4 vCPUs (AMD EPYC), summing to 88 s.", "BoltzTraP2, band interpolation and Boltzmann transport, 2 runs (16 atoms, 38 bands): 1.8 min (4,059 irreducible k-points) and 14 min (11,034 irreducible k-points) on 32 vCPUs (AMD EPYC).", "Together these used 24 vCPU-hours."]}}